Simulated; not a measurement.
{"formula": "Ti3Fe4As4", "space_group": "Pm", "property": "plasma frequency and Fermi velocity", "method": {"name": "r²SCAN", "program": "The DFT code and BoltzTraP2 26.3.1", "known_error": "In our tests on 28 metals, its plasma frequencies missed the measured ones by 13% in the median and were mostly too high, most of all in the magnets Fe and FeSn, at 1.7 and 2.6 times the measured."}, "notes": ["BoltzTraP2 interpolated the bands from 450 irreducible k-points. The sums over the Fermi surface are at 300 K, without spin–orbit coupling. The plasma frequency is Drude's, unscreened. All electrons are taken to have one mean free path λ, which isn't calculated. Correlations that make electrons heavier are left out.", "These are the figures of the magnetic order that is given, and can change much with that order.", "The remaining notes are on the crystal's structure and ground state.", "r²SCAN puts the magnetic metals Cr, Fe and Co too low in energy beside many of their compounds, so one that has been made can seem unstable, most of all where that element is among its competing phases.", "r²SCAN can give a metal moments that are too large, or that the real one lacks, and can choose the wrong order."], "structure": {"cell": {"a": 6.307, "b": 3.565, "c": 7.43, "beta": 90.82}, "sites": [["Ti", "1a", 0, 0, 0], ["Ti", "1a", 0.4948, 0, 0.15], ["Ti", "1b", 0.6003, 0.5, 0.4958], ["Fe", "1a", 0.4388, 0, 0.7641], ["Fe", "1a", 0.9213, 0, 0.3789], ["Fe", "1b", 0.1846, 0.5, 0.2674], ["Fe", "1b", 0.675, 0.5, 0.872], ["As", "1a", 0.2969, 0, 0.4665], ["As", "1a", 0.8283, 0, 0.6883], ["As", "1b", 0.2873, 0.5, 0.9448], ["As", "1b", 0.7934, 0.5, 0.1843]], "relaxed_in": "r²SCAN", "starting_structure": "a calculated one from the Open Quantum Materials Database"}, "values": {"plasma_frequency_eV": 1.08, "rms_fermi_velocity_1e5_m_per_s": 1.29, "resistivity_times_mean_free_path_1e-16_ohm_m2": 59.5, "lowest_plasma_frequency_eV": 0.92, "highest_plasma_frequency_eV": 1.15, "resistivity_times_mean_free_path_along_best_axis_1e-16_ohm_m2": 51.9, "resistivity_times_mean_free_path_along_worst_axis_1e-16_ohm_m2": 80.2}, "ground_state": {"method": "r²SCAN", "program": "dft", "energy_above_hull_meV_per_atom": 38, "magnetic_order": "antiferromagnetic"}, "notes_on_the_results": {"notes": ["The plasma frequency is 0.92 eV at 15° from c and 1.15 across that direction, with a root mean square of 1.08. On their own k-mesh, these sums have 0.40 states per eV and atom at the Fermi level.", "The resistivity times λ is 51.9 × 10⁻¹⁶ Ω m² along b, 53.5 at 10° from the normal to the bc plane and 80.2 at 10° from c, with a harmonic mean of 59.5."]}, "run_times": {"this_property": ["r²SCAN single point with band energies, 6 runs (22 atoms, 256 k-points, spin-polarised): from 77 s (bands at 65 k-points) to 5.1 min (bands at 320 k-points) on 16 vCPUs (AMD EPYC), summing to 20 min.", "BoltzTraP2, band interpolation and Boltzmann transport, 3 runs (22 atoms, 16 bands): from 4 s (65 irreducible k-points) to 4 s (450 irreducible k-points) on 4 vCPUs (Intel Xeon), summing to 12 s.", "Together these used 5.3 vCPU-hours."]}}